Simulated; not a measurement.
{"material": "amorphous Sb₄₇Ge₁₈S₃₅", "family": "selector and phase-change alloys", "design": {"base": "Sb", "second": "S", "second_percent": 35, "third": "Ge", "third_percent": 18, "fourth": null, "fourth_percent": 0}, "nominal_atomic_percent": {"Ge": 18.0, "S": 35.0, "Sb": 47.0}, "method": "One cell of this glass, which learned potentials quenched from the melt and DFT then relaxed. One cell's values scatter about the glass's. The melts were cooled under a load, which was chosen to bring six trial glasses near their measured densities. So fast a quench leaves more disorder than a real glass has, and the composition may really crystallise or unmix. VASP then calculated the cells in r²SCAN+rVV10 at one k-point, without spin. A cell counts as relaxed if no force is over 0.15 eV/Å. A learned potential proposes how the ions follow a strain or a field, and directions in which it slides are pinned. That can leave one cell's modulus a fifth too high. The moduli are Voigt's averages, an upper bound. Neighbours are counted within 0.4 Å of the sum of their covalent radii but not across four-membered rings, and their means are over the atoms. The mean bond length averages each kind of bond's median. The formation energy is from the elements' crystals and molecules, whose runs had their own cutoff and k-meshes, with no correction. The electrons' responses are plain r²SCAN's. The spectrum is of independent electrons on a finer mesh, with the empty bands raised by HSE06's shift. Tauc's line is fitted where α is 100,000 to 400,000 per cm. The index is at 1550 nm, from that spectrum alone. The index leaves out the defects' absorption, below the Tauc gap or under 0.25 eV in r²SCAN. A nearly gapless cell's index can be a fifth from the others'.", "check_against_measurements": {"summary": "Against measurements on chalcogenide films and glasses, this method's mean error, and its root-mean-square error in a change, were: density 3% low and 4% (32 cases, and 1 with no value); Young's modulus 14% low and 20% (32 cases); index 7% high and 11% (18 cases); dielectric constant κ 4% high and 24% (8 cases, and 2 with no value); Tauc gap 22% low and 29% (27 cases). Over amorphous materials of all sorts, they were 1% high and 2% for 50 bond lengths, and 1% high and 13% for 53 coordination numbers. Between like materials the Tauc gap did no better than predicting no change. There were too few cases to judge dielectric constant κ. No formation energy or thermal conductivity was compared.", "properties": {"density": {"bar": "met", "least_change_taken_as_resolved": "10%"}, "Young's modulus": {"bar": "missed, with an error in a change of 20%, against a bar of 13% and 44% for predicting no change", "least_change_taken_as_resolved": "22%"}, "refractive index": {"bar": "missed, with an error in a change of 11%, against a bar of 3.5% and 22% for predicting no change", "least_change_taken_as_resolved": "13%"}, "mean bond length": {"bar": "missed, with an error in a change of 2.7% among films, against a bar of 2% and 22% for predicting no change", "least_change_taken_as_resolved": "4%"}, "mean coordination number": {"bar": "missed, with an error in a change of 13% (15% among films), against a bar of 10% and 69% for predicting no change", "least_change_taken_as_resolved": "17%"}}, "failed": {"Tauc gap, between like materials": "an error in a change of 29%, against a bar of 9% and 24% for predicting no change"}}, "atoms_in_the_cell": {"Ge": 18, "S": 36, "Sb": 48}, "density_g_per_cm3": 4.734, "youngs_modulus_gpa": 26.55, "mean_coordination": 2.863, "mean_bond_length_angstrom": 2.606, "formation_energy_ev_per_atom": -0.061, "refractive_index": 4.118, "tauc_gap_ev": 0.629, "bulk_modulus_gpa": 19.716, "shear_modulus_gpa": 10.407, "hse06_gap_between_levels_at_gamma_ev": 1.015, "failures": ["It gave no response to a field. Its Born charges missed their sum rule by over 0.1 e an atom, as a stalled run's can, and it is left out."], "structure_from_the_learned_potential": {"cubic_cell_side_angstrom": 14.19, "positions_angstrom": {"Ge": [[14.001, 10.644, 3.423], [7.411, 1.348, 10.62], [6.836, 7.935, 6.692], [3.514, 9.269, 5.776], [6.315, 1.075, 6.606], [14.103, 8.913, 5.278], [12.176, 7.333, 4.682], [1.682, 7.092, 9.359], [10.798, 7.393, 6.803], [6.915, 13.367, 3.979], [0.773, 8.027, 1.167], [9.151, 2.125, 2.749], [8.478, 4.101, 5.789], [2.545, 0.18, 13.235], [4.917, 5.981, 9.54], [13.209, 11.749, 6.735], [5.606, 10.976, 2.841], [6.85, 13.311, 9.762]], "S": [[4.632, 5.492, 13.558], [5.171, 8.025, 10.778], [3.622, 11.126, 3.983], [0.113, 9.907, 7.354], [6.733, 9.785, 7.939], [10.933, 1.594, 1.424], [13.923, 6.716, 8.339], [1.72, 9.066, 10.394], [5.287, 0.548, 4.743], [8.478, 1.028, 12.605], [9.933, 3.85, 3.992], [0.125, 11.304, 13.924], [8.482, 1.645, 6.266], [1.887, 7.902, 4.814], [11.478, 3.433, 11.998], [3.35, 6.861, 7.935], [5.313, 7.859, 5.02], [6.422, 13.26, 7.545], [5.956, 13.08, 1.973], [6.932, 11.219, 4.643], [13.175, 8.985, 2.014], [8.796, 7.722, 5.638], [0.174, 2.625, 1.02], [1.191, 5.904, 1.699], [12.987, 5.186, 5.154], [0.674, 12.678, 5.562], [6.538, 4.164, 4.459], [0.211, 7.726, 13.211], [6.748, 6.145, 8.017], [11.477, 10.995, 5.454], [2.133, 5.695, 11.041], [9.832, 11.455, 2.194], [8.795, 12.244, 10.103], [2.693, 9.132, 1.249], [5.331, 2.726, 7.654], [9.276, 1.913, 9.445]], "Sb": [[2.214, 11.785, 12.59], [11.955, 1.403, 6.502], [10.644, 1.199, 11.366], [8.956, 9.086, 2.384], [0.202, 2.467, 7.805], [10.425, 8.089, 0.1], [1.486, 0.473, 1.479], [9.836, 4.308, 13.837], [12.792, 4.864, 9.839], [3.04, 13.382, 8.72], [4.791, 4.69, 6.047], [4.587, 3.184, 2.3], [4.461, 9.667, 8.972], [1.994, 11.355, 2.031], [0.689, 12.903, 10.362], [11.889, 13.365, 8.367], [7.695, 5.835, 1.943], [14.045, 5.196, 13.879], [10.401, 5.086, 8.189], [12.582, 2.948, 2.72], [0.774, 5.025, 6.507], [2.947, 1.965, 9.626], [6.509, 9.317, 0.891], [12.491, 9.528, 10.493], [9.78, 11.746, 7.153], [10.559, 10.394, 12.584], [8.131, 6.65, 13.337], [13.841, 0.533, 4.514], [2.855, 7.743, 12.265], [11.622, 6.95, 11.507], [12.264, 12.694, 2.888], [4.72, 12.079, 10.678], [9.562, 12.631, 0.041], [5.283, 2.865, 11.143], [9.374, 0.078, 4.507], [10.292, 9.212, 8.686], [3.224, 3.466, 13.981], [0.87, 1.375, 11.577], [4.812, 6.064, 1.786], [2.555, 3.865, 4.313], [11.768, 5.516, 1.479], [6.928, 11.69, 13.459], [5.003, 1.196, 13.431], [9.085, 6.829, 10.107], [2.133, 1.489, 5.793], [13.289, 13.482, 0.264], [8.067, 10.136, 11.246], [7.375, 3.118, 0.97]]}}, "structure_relaxed_by_dft": {"cubic_cell_side_angstrom": 14.283, "positions_angstrom": {"Ge": [[13.969, 10.478, 3.449], [7.378, 1.369, 10.679], [6.864, 7.996, 6.771], [3.397, 9.06, 5.969], [6.595, 0.938, 6.57], [14.06, 8.86, 5.391], [12.162, 7.197, 4.756], [1.718, 7.116, 9.457], [10.726, 7.334, 6.87], [6.563, 13.692, 3.602], [0.799, 7.95, 1.207], [9.368, 2.432, 2.358], [8.74, 3.63, 5.845], [2.631, 0.168, 13.459], [4.974, 5.956, 9.594], [13.2, 11.838, 6.657], [5.436, 11.035, 3.04], [6.833, 13.401, 9.807]], "S": [[4.633, 5.661, 13.766], [5.251, 8.012, 10.851], [3.514, 10.927, 4.245], [0.104, 10.065, 7.332], [6.8, 9.852, 8.009], [11.268, 1.806, 1.22], [14.072, 6.775, 8.411], [1.84, 9.1, 10.46], [5.212, 0.67, 4.842], [8.538, 1.139, 12.641], [10.167, 3.77, 3.964], [0.21, 11.312, 14.181], [8.661, 1.201, 5.839], [1.713, 7.767, 4.93], [11.975, 2.874, 11.619], [3.38, 6.82, 8.006], [5.304, 7.809, 5.146], [6.406, 13.252, 7.603], [5.113, 13.075, 2.0], [6.953, 11.665, 4.565], [13.234, 8.83, 2.042], [8.805, 7.898, 5.685], [0.344, 2.538, 0.811], [1.076, 5.781, 1.545], [12.975, 5.099, 5.42], [0.426, 12.895, 5.386], [6.811, 4.263, 4.596], [0.26, 7.888, 13.298], [6.888, 6.225, 8.134], [11.372, 11.017, 5.573], [2.209, 5.748, 11.174], [10.59, 11.326, 1.564], [8.823, 12.388, 10.232], [2.692, 9.089, 1.414], [5.882, 2.625, 7.795], [9.216, 1.8, 9.407]], "Sb": [[2.233, 11.863, 12.77], [12.033, 1.542, 6.824], [10.632, 0.88, 11.22], [9.202, 9.371, 2.463], [0.3, 2.451, 7.958], [10.367, 8.27, 0.031], [1.429, 0.435, 1.619], [9.887, 4.585, 13.389], [12.671, 4.593, 9.832], [3.08, 13.444, 8.916], [5.073, 4.542, 6.271], [4.646, 3.34, 2.422], [4.531, 9.692, 9.062], [1.919, 11.288, 2.206], [0.721, 13.12, 10.64], [12.05, 13.401, 8.454], [7.707, 6.162, 2.006], [13.841, 5.479, 13.724], [10.108, 5.123, 8.418], [12.89, 3.228, 2.469], [0.763, 5.108, 6.669], [3.141, 1.981, 9.732], [6.652, 9.563, 1.094], [12.633, 9.349, 10.685], [9.796, 11.761, 7.443], [10.938, 10.628, 12.673], [7.991, 6.878, 13.471], [13.738, 0.823, 4.558], [3.01, 7.796, 12.36], [11.701, 6.714, 11.571], [12.303, 12.591, 2.996], [4.785, 12.069, 10.809], [9.407, 13.298, 0.394], [5.344, 2.907, 11.389], [9.079, 14.247, 3.158], [10.542, 9.241, 8.77], [3.196, 3.606, 14.201], [1.098, 1.545, 11.741], [4.803, 6.208, 1.954], [2.727, 4.021, 4.453], [11.625, 5.664, 1.257], [7.029, 11.953, 13.81], [5.057, 1.32, 13.745], [9.104, 7.173, 10.255], [2.035, 1.538, 5.731], [13.384, 13.471, 0.392], [8.279, 10.383, 11.656], [7.663, 3.617, 0.707]]}}, "run_times": ["melt and quench on a learned NEP in LAMMPS, and an anneal on PET-MAD-S 1.6, 6 runs (98 to 102 atoms): 824 to 1,290 s each on 4 vCPUs (AMD EPYC, Intel Xeon).", "r²SCAN+rVV10 relaxation in VASP, 6 runs (98 to 102 atoms): 638 to 1,960 s each on 16 vCPUs (AMD EPYC).", "r²SCAN response to a field in VASP, with no result, 2 runs: 193 to 10,078 s each on 16 vCPUs (AMD EPYC).", "r²SCAN+rVV10 elastic constants in VASP, 6 runs (98 to 102 atoms): 623 to 1,404 s each on 16 vCPUs (AMD EPYC).", "HSE06 levels in VASP, 4 runs (98 to 102 atoms): 179 to 288 s each on 16 vCPUs (AMD EPYC).", "r²SCAN optical spectrum in VASP, 4 runs (98 to 102 atoms): 581 to 848 s each on 16 vCPUs (AMD EPYC).", "r²SCAN response to a field in VASP, 2 runs (102 atoms): 14,878 to 15,424 s each on 16 vCPUs (AMD EPYC)."]}